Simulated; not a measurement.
{"material": "ZrSSe (S–Zr–Se from the bottom) on PtSe₂, antiparallel", "series": ["One layer on PtSe₂, antiparallel, on a common lattice: the upper layer changes", "ZrSSe (S–Zr–Se from the bottom) on one layer, antiparallel, on a common lattice: the lower layer changes"], "method": "Plane-wave PAW DFT in VASP, with static nuclei and a dipole correction, for a free-standing stack. It's relaxed in r²SCAN+rVV10 at 400 eV and 12×12 k-points, and again in each of rev-vdW-DF2, optB86b-vdW and LDA, on that method's own lattice. The layers are strained to one lattice, at which their tensions cancel, so there is no moiré. HSE06-D3(BJ) gives single points on the r²SCAN+rVV10 structures, at 350 eV and 9×9 k-points. Levels are generalised Kohn–Sham ones, on the mesh and the lines of symmetry, or for HSE06 on its mesh and at the main method's edges and valleys. Spin–orbit coupling is left out unless it's named, and starts with spin were tried in r²SCAN+rVV10. Each layer's type of structure is assumed, and it may never have been made in that form. The whole upper layer is shifted along the cell's long diagonal, and at each shift only its mean place in the plane is held. Each stacking keeps its symmetry, which in the hollows is threefold. Barriers and stresses are read from a Fourier series through those energies and slopes. Real bilayers switch by moving their walls, so the barrier gives no coercive field. The FFT grids are set by hand, so that compared runs share them, and VASP warns wherever one is under its accurate size.", "definitions": "In the eclipsed stacking the facing anions lie over each other, and the hollow ones are a third and two thirds of the cell's long diagonal from it. A stacking's letters are its planes' sites from the bottom, with capitals for the anions and a space between layers. Two layers are parallel if the sites run the same way from the first plane of each to its second. The binding energy is against the layers alone on the same lattice, per area of one interface, and a spacing is between the facing planes of atoms. The potential's step is the electrostatic potential in the vacuum above less that below, and so is positive where the dipole points up. An electron's vacuum level is that much higher below than above. The polarisation is the dipole per area, which is ε₀ times the step. The moved electrons are those that cross the middle of a gap as the layers are put together.", "known_errors": ["Against measurements, r²SCAN+rVV10's mean absolute error, as a share of their mean, is 16% for the steps of BN's and four dichalcogenides' parallel stacks of 2 to 6 layers (chiefly Wang et al., arXiv:2108.07659, and Cao et al., arXiv:2407.20303; 14 values, mostly too low; 18% in changes between like cases, with 13 of 16 the right way; mark met); 2.8% for a BN bilayer's steps up to 1.7 GPa (arXiv:2609.30491; 5 values, mostly too high; 13% in changes between like cases, with 10 of 10 the right way; mark met); 6% for the splittings at K between the layers of WSe₂ (2 values; 36% in changes between like cases, with 1 of 1 the right way; mark met); 7% for bilayers' shear modes (10 values, mostly too low; 29% in changes between like cases, with 4 of 4 the right way; mark met); 6% for their breathing modes (7 values, mostly too low; 48% in changes between like cases, with 5 of 5 the right way; mark met); 51% for a shear wall's width in WS₂ (Weston et al., arXiv:1911.12664, who don't define it; 1 value, too high; mark missed); 0.3% for hexagonal layers' lattice constants, against their bulk crystals' (11 values, mostly too high; 2.2% in changes between like cases, with 53 of 53 the right way; mark met); 1.6% for the distances between layers' middles, against their bulk crystals' (13 values, mostly too high; 3.4% in changes between like cases, with 67 of 67 the right way; mark met). The marks are our own, and were set beforehand.", "Barriers and binding energies weren't checked against measurements. In an early sample of these bilayers, the bridge's energy differs from the RPA's by 6% (40 cases, and 30% at worst) in r²SCAN+rVV10, and by 77% (40 cases, mostly above, and 124% at worst) in HSE06-D3(BJ). Neither the RPA nor HSE06-D3(BJ) has its own spacings, on which that energy depends steeply.", "The LDA has no long-range dispersion. Its binding energies in an early sample of bilayers differ from r²SCAN+rVV10's by 34% (144 cases, mostly below, and 50% at worst).", "In an early sample, Quantum ESPRESSO differs from VASP by 7% (47 cases, mostly below, and at worst −9.9 against +1.9 mV) in the step, and 11% (56 cases, mostly below, and 18% at worst) in the bridge's energy. Each such percentage is the sum of the differences' sizes over the sum of the values'. A later case can differ by more than the sample's worst.", "A Janus layer's own step differs between the codes through Quantum ESPRESSO's potentials, which were made for PBE. In one MoSSe layer its step is 11% under VASP's with PseudoDojo's and 5% over with SG15's, while harder potentials move VASP's by under 2%.", "Band edges and gaps weren't checked against measurements. These methods' gaps, HSE06's included, are usually under a free layer's quasiparticle gap."], "layers_from_the_bottom": [{"layer": "PtSe₂", "structure": "octahedral (T)", "r²SCAN+rVV10": {"own_lattice_constant_A": 3.687, "strain_percent": 0.59, "size_of_its_own_step_V": 0.0}}, {"layer": "ZrSSe (S–Zr–Se from the bottom)", "structure": "octahedral (T)", "r²SCAN+rVV10": {"own_lattice_constant_A": 3.733, "strain_percent": -0.65, "size_of_its_own_step_V": 0.059}}], "symmetry": "The two hollow stackings aren't related by symmetry, so they can differ in energy, and their dipoles needn't be opposite.", "lattice_constant_A": {"r²SCAN+rVV10": 3.709, "rev-vdW-DF2": 3.713, "optB86b-vdW": 3.709, "LDA": 3.668}, "binding_energy_in_the_lower_hollow_meV_per_A2": {"r²SCAN+rVV10": 17.84, "LDA": 12.56}, "stackings": {"first hollow": {"sites": "AbC AcB", "spacing_A": {"r²SCAN+rVV10": 3.117, "rev-vdW-DF2": 3.024, "optB86b-vdW": 3.03, "LDA": 2.89}, "potential's_step_mV": {"r²SCAN+rVV10": 51.9, "rev-vdW-DF2": 88.1, "optB86b-vdW": 84.8, "LDA": 82.3, "HSE06-D3(BJ)": 67.4}, "upward_force_left_on_the_upper_layer_eV_per_A_per_cell": {"HSE06-D3(BJ)": -0.132}, "electrons_moved_up_1e12_per_cm2": {"r²SCAN+rVV10": [-2.63]}, "shear_mode_of_rigid_layers_per_cm": {"r²SCAN+rVV10": 12.3, "rev-vdW-DF2": 12.0, "optB86b-vdW": 12.0, "LDA": 11.5}, "breathing_mode_of_rigid_layers_per_cm": {"r²SCAN+rVV10": 27.7, "rev-vdW-DF2": 27.9, "optB86b-vdW": 27.9, "LDA": 28.2}, "gap_eV": {"r²SCAN+rVV10": 0.7, "LDA": 0.26, "HSE06": 1.019}, "valence_and_conduction_edges_against_the_vacuum_above_eV": {"r²SCAN+rVV10": [-5.95, -5.25], "LDA": [-5.752, -5.492], "HSE06": [-6.084, -5.065]}, "their_places": {"r²SCAN+rVV10": ["0.17 of the way from Γ to K, with 91% and 9% on the layers from the bottom", "M, with 1% and 99% on the layers from the bottom"], "rev-vdW-DF2 with spin–orbit coupling": ["Γ, with 98% and 2% on the layers from the bottom", "M, with 2% and 98% on the layers from the bottom"], "HSE06": ["Γ, with 99% and 1% on the layers from the bottom", "M, with 1% and 99% on the layers from the bottom"]}}, "second hollow": {"sites": "AbC BaC", "energy_over_the_first_hollow_meV_per_cell": {"r²SCAN+rVV10": -15.48, "optB86b-vdW": -15.65, "LDA": -22.56, "HSE06-D3(BJ)": -15.59}, "spacing_A": {"r²SCAN+rVV10": 3.073, "rev-vdW-DF2": 2.991, "optB86b-vdW": 2.994, "LDA": 2.859}, "potential's_step_mV": {"r²SCAN+rVV10": -40.1, "rev-vdW-DF2": -21.9, "optB86b-vdW": -23.3, "LDA": -57.5, "HSE06-D3(BJ)": -11.8}, "upward_force_left_on_the_upper_layer_eV_per_A_per_cell": {"HSE06-D3(BJ)": -0.132}, "electrons_moved_up_1e12_per_cm2": {"r²SCAN+rVV10": [0.03]}, "shear_mode_of_rigid_layers_per_cm": {"r²SCAN+rVV10": 15.1, "rev-vdW-DF2": 14.9, "optB86b-vdW": 14.8, "LDA": 15.3}, "breathing_mode_of_rigid_layers_per_cm": {"r²SCAN+rVV10": 30.7, "rev-vdW-DF2": 31.6, "optB86b-vdW": 31.5, "LDA": 34.2}, "gap_eV": {"r²SCAN+rVV10": 0.775, "rev-vdW-DF2": 0.475, "optB86b-vdW": 0.473, "LDA": 0.381, "HSE06": 1.095}, "valence_and_conduction_edges_against_the_vacuum_above_eV": {"r²SCAN+rVV10": [-6.021, -5.246], "rev-vdW-DF2": [-5.874, -5.399], "optB86b-vdW": [-5.831, -5.358], "LDA": [-5.866, -5.485], "HSE06": [-6.156, -5.061]}, "their_places": {"r²SCAN+rVV10": ["0.21 of the way from Γ to K, with 87% and 13% on the layers from the bottom", "M, with 1% and 99% on the layers from the bottom"], "rev-vdW-DF2 with spin–orbit coupling": ["Γ, with 96% and 4% on the layers from the bottom", "M, with 2% and 98% on the layers from the bottom"], "HSE06": ["Γ, with 98% and 2% on the layers from the bottom", "M, with 1% and 99% on the layers from the bottom"]}}, "bridge": {"sites": "midway between the hollows", "energy_over_the_first_hollow_meV_per_cell": {"r²SCAN+rVV10": 5.96, "LDA": 0.96, "HSE06-D3(BJ)": 16.73}, "spacing_A": {"r²SCAN+rVV10": 3.192, "LDA": 2.97}, "potential's_step_mV": {"r²SCAN+rVV10": -39.8, "LDA": -65.4, "HSE06-D3(BJ)": -9.4}, "upward_force_left_on_the_upper_layer_eV_per_A_per_cell": {"HSE06-D3(BJ)": -0.127}}, "eclipsed": {"sites": "AbC CbA", "energy_over_the_first_hollow_meV_per_cell": {"r²SCAN+rVV10": 61.92, "optB86b-vdW": 59.94, "LDA": 43.13, "HSE06-D3(BJ)": 114.05}, "spacing_A": {"r²SCAN+rVV10": 3.651, "rev-vdW-DF2": 3.532, "optB86b-vdW": 3.532, "LDA": 3.409}, "potential's_step_mV": {"r²SCAN+rVV10": -215.1, "rev-vdW-DF2": -256.5, "optB86b-vdW": -252.8, "LDA": -374.3, "HSE06-D3(BJ)": -162.3}, "upward_force_left_on_the_upper_layer_eV_per_A_per_cell": {"HSE06-D3(BJ)": -0.108}}}, "sliding_between_the_hollows": {"change_in_the_step_from_the_first_to_the_second_mV": {"r²SCAN+rVV10": -92.1, "rev-vdW-DF2": -110.0, "optB86b-vdW": -108.2, "LDA": -139.8, "HSE06-D3(BJ)": -79.2}, "half_the_change_in_polarisation_pC_per_m": {"r²SCAN+rVV10": 0.408, "rev-vdW-DF2": 0.487, "optB86b-vdW": 0.479, "LDA": 0.619, "HSE06-D3(BJ)": 0.351}, "methods_agree_on_that_change's_sign": "yes", "methods_agree_on_the_lower_hollow": "yes", "barrier_from_the_lower_hollow_meV_per_cell": {"r²SCAN+rVV10": 22.62, "LDA": 26.64}, "barrier_from_the_lower_hollow_meV_per_A2": {"r²SCAN+rVV10": 1.899, "LDA": 2.286}, "barrier_from_the_higher_hollow_meV_per_cell": {"r²SCAN+rVV10": 7.14, "LDA": 4.08}, "largest_shear_stress_out_of_the_lower_hollow_MPa": {"r²SCAN+rVV10": 376.0, "optB86b-vdW": 368.0, "LDA": 409.0}}, "r²SCAN+rVV10_along_the_long_diagonal": {"shift_from_the_eclipsed_stacking_A": [0.0, 1.071, 2.141, 2.677, 3.212, 3.747, 4.283, 5.353], "energy_meV_per_cell": [61.92, 36.38, 0.0, 5.3, 5.96, -5.21, -15.48, 33.04], "spacing_A": [3.651, 3.413, 3.117, 3.171, 3.192, 3.125, 3.073, 3.396], "potential's_step_mV": [-215.1, -132.2, 51.9, 9.6, -39.8, -50.4, -40.1, -155.3]}, "r²SCAN+rVV10_structure_in_the_second_hollow": {"cell_A": [[3.2119, -1.8544, 0.0], [3.2119, 1.8544, 0.0], [0.0, 0.0, 23.0]], "fractional_positions": {"Se": "0.0000 0.0000 0.3101; 0.6667 0.6667 0.4244; 0.6667 0.6667 0.6899", "Pt": "0.3333 0.3333 0.3673", "S": "0.3333 0.3333 0.5580", "Zr": "0.0000 0.0000 0.6191"}}, "run_times": ["r²SCAN+rVV10 relaxation in VASP, 15 runs (3 to 6 atoms): 47 to 597 s each on 8 vCPUs (AMD EPYC, Intel Xeon).", "r²SCAN+rVV10 relaxation in VASP, 6 runs (6 atoms): 198 to 559 s each on 16 vCPUs (AMD EPYC, Intel Xeon).", "r²SCAN+rVV10 single point and bands in VASP, 2 runs (6 atoms): 131 to 140 s each on 16 vCPUs (AMD EPYC).", "r²SCAN+rVV10 single points in VASP, 2 runs (6 atoms): 464 to 514 s each on 8 vCPUs (AMD EPYC).", "rev-vdW-DF2 relaxation in VASP, 18 runs (3 to 6 atoms): 19 to 561 s each on 8 vCPUs (AMD EPYC, Intel Xeon).", "rev-vdW-DF2 single point and bands in VASP, 2 runs (6 atoms): 150 to 176 s each on 8 vCPUs (AMD EPYC, Intel Xeon).", "rev-vdW-DF2 single point and bands with spin–orbit coupling in VASP, 2 runs (6 atoms): 271 s each on 16 vCPUs (Intel Xeon).", "rev-vdW-DF2 single points in VASP, 2 runs (6 atoms): 296 to 333 s each on 8 vCPUs (AMD EPYC).", "optB86b-vdW relaxation in VASP, 18 runs (3 to 6 atoms): 28 to 667 s each on 8 vCPUs (AMD EPYC, Intel Xeon).", "optB86b-vdW single point and bands in VASP, 2 runs (6 atoms): 126 to 198 s each on 8 vCPUs (AMD EPYC, Intel Xeon).", "optB86b-vdW single points in VASP, 2 runs (6 atoms): 214 to 266 s each on 8 vCPUs (AMD EPYC, Intel Xeon).", "LDA relaxation in VASP, 18 runs (3 to 6 atoms): 21 to 659 s each on 8 vCPUs (AMD EPYC, Intel Xeon).", "LDA single point and bands in VASP, 2 runs (6 atoms): 110 to 111 s each on 8 vCPUs (AMD EPYC).", "LDA single points in VASP, 2 runs (6 atoms): 150 to 243 s each on 8 vCPUs (AMD EPYC, Intel Xeon).", "HSE06-D3(BJ) single point in VASP, 4 runs (6 atoms): 690 to 2,024 s each on 32 vCPUs (AMD EPYC, Intel Xeon).", "r²SCAN+rVV10 single points with spin in VASP, 2 runs (6 atoms): 391 to 480 s each on 8 vCPUs (AMD EPYC).", "r²SCAN+rVV10 single points of the layers, together and alone, in VASP, 2 runs (6 atoms): 145 to 162 s each on 8 vCPUs (AMD EPYC)."]}